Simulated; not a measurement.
{"formula": "VN", "space_group": "Fm-3m", "property": "relaxed structure and ground state", "method": {"name": "rev-vdW-DF2", "program": "VASP 6.6.1", "in_general": "The crystal is relaxed with density functional theory in VASP, a plane-wave PAW code, using rev-vdW-DF2, a nonlocal van der Waals functional, with spin. DFT starts from a learned potential's guess (PET-MAD or PET-OMat) where that lies near the starting structure, and from the starting structure too where the guess goes far. A few collinear magnetic orders are tried wherever a moment survives, and the relaxation keeps the starting symmetry unless such an order lowers it. All this is at 0 K, for perfectly ordered crystals, without zero-point energy, spin–orbit coupling or a Hubbard U. VASP gives the energies, forces and stresses, and our own optimiser moves the atoms and the cell, with the stress corrected for the finite cutoff."}, "structure": {"cell": {"a": 4.099}, "sites": [["V", "4a", 0, 0, 0], ["N", "4b", 0.5, 0.5, 0.5]], "relaxed_in": "rev-vdW-DF2", "starting_structure": "a measured one from the Crystallography Open Database", "before_relaxation": {"space_group": "Fm-3m", "cell": {"a": 4.133}, "sites": [["V", "4a", 0, 0, 0], ["N", "4b", 0.5, 0.5, 0.5]]}}, "values": {"volume_Å3_per_atom": 8.61, "density_g_per_cm3": 6.26, "formation_energy_eV_per_atom": -1.168, "band_gap_eV": 0.0, "magnetic_order": "none"}, "measured": ["Measured at an unlisted temperature: a = 4.133 Å (Sharygin et al., Minerals, 2020; COD 1557477). The relaxed volume is 2.5% smaller."], "notes_on_the_results": {"notes": ["Relaxed VN: space group Fm-3m, 2 atoms in the primitive cell, 8.61 Å³ per atom, 6.26 g/cm³", "Neighbours: V has 6 N at 2.05 Å and 12 V at 2.90 Å [VN₆ octahedron]. N has 6 V at 2.05 Å.", "Formation energy: −1.168 eV per atom, from bcc V (space group Im-3m) and N₂ molecules.", "Magnetism: no moments. No lower state came from starting with parallel or opposed spins.", "Band gap (rev-vdW-DF2): none, so it is a metal. The density of states at the Fermi level, averaged over about 0.1 eV, is 0.85 per eV per atom."]}, "run_times": {"this_calculation": ["VASP, rev-vdW-DF2 single point, 8 runs (light settings): from 11 s (2 atoms, 13×13×13 k-mesh) to 56 s (4 atoms, 1,372 k-points, spin-polarised) on 16 vCPUs, summing to 3.1 min.", "The learned potential PET-OMat, finite-difference Hessian to precondition DFT's relaxation, 2 runs (2 atoms): 7 to 10 s each on 4 vCPUs (AMD EPYC).", "VASP, rev-vdW-DF2 relaxation, 2 runs (2 atoms, 3 steps): 39 s (14×14×14 k-mesh) and 48 s (18×18×18 k-mesh) on 16 vCPUs.", "VASP, rev-vdW-DF2 single point with band energies (2 atoms, 14×14×14 k-mesh, bands at 199 k-points): 34 s on 16 vCPUs (Intel Xeon).", "Together these used 83 vCPU-minutes."]}}